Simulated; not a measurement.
{"formula": "CoSn3(PO4)4", "space_group": "Pm", "property": "Mössbauer parameters", "of": {"nucleus": "119Sn"}, "method": {"name": "r²SCAN", "program": "dft", "known_error": "In our tests its isomer shifts missed 27 measured ones by 0.12 mm/s on average, and its splittings were typically a quarter off, and too large for tin(II)."}, "notes": ["The parameters are for atoms at rest. Velocities are for the γ ray of 23.87 keV. They are calculated without the U, on the structure and in the magnetic order that r²SCAN+U gave. The splitting has the sign of eQVzz, for the excited level's tabulated quadrupole moment Q of −132 mb (Stone, IAEA, INDC(NDS)-0833, 2021). A site's number counts its element's sites in the structure's order.", "The hyperfine field rests on the calculated magnetic order, leaves out its orbital and dipolar parts, and isn't given as a value. At Sb in Pd₂MnSb it was 15% too large (Phys. Rev. C 13, OSTI 7362589).", "The isomer shift is against CaSnO₃ or SnO₂, from the density at the nucleus by a straight line that is fitted to the measured shifts of 27 sites. How well it ranks similar crystals hasn't been tested.", "Spin–orbit coupling is left out, which can move the gradients at and beside Sn. In our tests it moved some heavy elements' by next to nothing, and Bi's in Bi₂Se₃ by over half.", "The gradients are those of the magnetic state, whose order, uneven filling of the orbitals or slight distortion can give a site a gradient or an asymmetry that the structure's symmetry forbids.", "Where the asymmetry is near 1, the signs and Vzz's axis say little.", "The remaining notes are on the crystal's structure and ground state.", "In our tests on oxides, the gap in r²SCAN with a U missed measured ones by 0.5 eV on average, and was about as often too wide as too narrow.", "r²SCAN+U can choose the wrong magnetic order, or give one to a crystal that really has none."], "caution": "The crystal's structure or ground state is in some doubt; see the notes after the results.", "values": {"sites": {"Sn1": {"isomer_shift_mm_per_s": -0.1, "quadrupole_splitting_mm_per_s": -0.65, "Vzz_1e21_V_per_m2": 7.87, "asymmetry": 0.02, "Vzz_axis": "at 68° to its shortest bond (to O)", "contact_hyperfine_field_T": null}, "Sn2": {"isomer_shift_mm_per_s": 0.0, "quadrupole_splitting_mm_per_s": -1.07, "Vzz_1e21_V_per_m2": 11.7, "asymmetry": 0.83, "Vzz_axis": "at 84° to its shortest bond (to O)", "contact_hyperfine_field_T": null}, "Sn3": {"isomer_shift_mm_per_s": 4.63, "quadrupole_splitting_mm_per_s": 0.72, "Vzz_1e21_V_per_m2": -8.52, "asymmetry": 0.37, "Vzz_axis": "towards a neighbouring O", "contact_hyperfine_field_T": null}}, "mean_isomer_shift_mm_per_s": 1.51}, "structure": {"cell": {"a": 4.999, "b": 6.038, "c": 10.146, "beta": 89.97}, "sites": [["Co", "1a", 0.0371, 0, -0.0019], ["Sn", "1a", 0.3701, 0, 0.4882], ["Sn", "1b", 0.5318, 0.5, 0.0586], ["Sn", "1b", 0.8734, 0.5, 0.5595], ["P", "1a", 0.5638, 0, 0.1834], ["P", "1a", 0.7811, 0, 0.6816], ["P", "1b", 0.0988, 0.5, 0.8825], ["P", "1b", 0.3521, 0.5, 0.3494], ["O", "1a", 0.0559, 0, 0.613], ["O", "1a", 0.2672, 0, 0.1623], ["O", "1a", 0.6305, 0, 0.3329], ["O", "1a", 0.8108, 0, 0.8279], ["O", "1b", 0.156, 0.5, 0.7387], ["O", "1b", 0.2609, 0.5, 0.2048], ["O", "1b", 0.6508, 0.5, 0.3572], ["O", "1b", 0.7947, 0.5, 0.9092], ["O", "2c", 0.24, 0.3016, 0.9553], ["O", "2c", 0.2209, 0.296, 0.4199], ["O", "2c", 0.6055, 0.1929, 0.6214], ["O", "2c", 0.7092, 0.2011, 0.1152]], "relaxed_in": "r²SCAN+U (U = 2.3 eV on Co)", "starting_structure": "a calculated one from the Materials Project"}, "ground_state": {"method": "r²SCAN+U", "program": "dft", "energy_above_hull_meV_per_atom": 108, "magnetic_order": "antiferromagnetic"}, "notes_on_the_results": {"notes": ["At Sn1 the calculation gives a contact hyperfine field of size 0.7 T.", "At Sn2 the calculation gives a contact hyperfine field of zero.", "At Sn3 the calculation gives a contact hyperfine field of zero.", "By Löwdin's projections, Sn1's valence shell holds 0.78 s and 1.36 p electrons, of which the p orbital along the axis of Vzz holds 0.43 electrons, and the two across it 0.47 each on average; Sn2's valence shell holds 0.80 s and 1.35 p electrons, of which the p orbital along the axis of Vzz holds 0.42 electrons, and the two across it 0.47 each on average; Sn3's valence shell holds 1.91 s and 1.03 p electrons, of which the p orbital along the axis of Vzz holds 0.38 electrons, and the two across it 0.33 each on average. These counts move charge from anions to cations, so they compare only between sites with like neighbours, and to about 0.03 electron. In our tests an imbalance of under 0.2 electron followed the gradient poorly. In a few test crystals an s electron was worth about +3.6 mm/s of shift, and a p electron −0.4.", "The remaining notes are on the crystal's structure and ground state.", "The electrons with a U may settle in several states, and this is the lowest that a search found in this cell."]}, "run_times": {"this_property": ["r²SCAN single point, 3 runs (48 atoms, spin-polarised): from 70 s (20 k-points) to 4.4 min (72 k-points) on 16 vCPUs (AMD EPYC), summing to 9.6 min.", "r²SCAN single point with electric field gradients (48 atoms, 72 k-points, spin-polarised): 3.3 min on 16 vCPUs (AMD EPYC).", "Together these used 3.4 vCPU-hours."]}}